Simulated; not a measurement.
{"formula": "Li2PbGeSe4", "space_group": "I-42m", "property": "spin–orbit splittings at the band edges", "method": {"name": "r²SCAN with spin–orbit coupling", "program": "dft", "known_error": "In our tests on 11 semiconductors with no atom heavier than tellurium, r²SCAN's split-off energies were typically 5% under the measured ones (in Carrier and Wei, arXiv:cond-mat/0403409), while its gaps are usually too narrow, and its spin splittings have had only one test against measurement (Sakano et al., arXiv:1205.3005)."}, "notes": ["The bands, and so the gap, were made self-consistent with spin–orbit coupling, with no atom moved.", "Coordinates of k are in the reciprocal axes of the conventional cell.", "The remaining notes are on the crystal's structure and ground state.", "Without spin–orbit coupling, the gap in r²SCAN of a compound of Pb, Bi or Po can be far wider than the real one, as it is in PbTe and Bi₂Te₃.", "With spin–orbit coupling a gap in r²SCAN is usually too narrow, so it needn't be nearer the real one than the gap without."], "values": {"r²SCAN_gap_without_the_coupling_eV": 1.92, "r²SCAN_gap_with_the_coupling_eV": 1.14, "valence_top_at": "zone-boundary point k = (0, 0, 1)", "conduction_bottom_at": "near k = (0.77, 0, 0.01)", "valence_spin_splitting_meV": 0, "valence_spin_splitting_coefficient_α_eV_Å": 0.1, "conduction_spin_splitting_meV": 1100}, "structure": {"cell": {"a": 6.863, "c": 8.152}, "sites": [["Li", "4d", 0, 0.5, 0.25], ["Pb", "2a", 0, 0, 0], ["Ge", "2b", 0, 0, 0.5], ["Se", "8i", 0.1997, 0.1997, 0.3354]], "relaxed_in": "r²SCAN", "starting_structure": "a calculated one, made by putting other elements into a structure from the Materials Project or the Crystallography Open Database and relaxing it with the learned potential PET-OMat"}, "ground_state": {"method": "r²SCAN", "program": "dft", "energy_above_hull_meV_per_atom": 0, "magnetic_order": "none"}, "notes_on_the_results": {"notes": ["Without the coupling, neither edge is a threefold level that lies clear of the other bands, so no split-off energy is given.", "Spins at the valence edge: the band's two branches lie within 1 meV of each other. Near the zone-boundary point k = (0, 0, 1) they part by 2αk, with a linear coefficient α of 0.10 eV Å across [0 0 1] and next to nothing along it. The spins turn the opposite way to k as k goes round the point, in Dresselhaus's pattern. Their component along any one axis makes up at most 50% of their squared length, with each direction of k weighted by its splitting squared. Rashba's pattern makes up 0% of the spins' squared length, with the same weights.", "Spins at the conduction edge: the next level's spin isn't opposed to the edge's. The edge and the nearest level with an opposed spin lie 1.10 eV apart. The edge is a valley away from the k-points at which time reversal makes them meet, so it has no linear coefficient."]}, "run_times": {"this_property": ["r²SCAN+SOC single point with band energies (8 atoms, 75 k-points, with a search for the band edges over many further k-points): 12 s on 16 vCPUs (AMD EPYC)."]}}